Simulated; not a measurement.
{"formula": "CsGdZnSe3", "space_group": "Cmcm", "property": "dielectric response", "method": {"name": "r²SCAN+rVV10 finite displacements for the vibrations and the Born charges, by forces and Berry phases, and HSE06 perturbation theory for the electronic permittivity, at 0 K, in its magnetic order and averaged over that order's domains", "program": "dft", "known_error": "In our tests of this method on magnetic insulators in which HSE06 gave a value, most of them with a U, the electronic permittivity was typically 5% from the measured one (12 crystals, whose mean errors reached 10%), and the static one typically 7% (15, many measured at room temperature, whose mean errors reached 21%)."}, "notes": ["The indices and the reflectance, at normal incidence, hold well below the gap and above the vibrations, and the polarisability is by Clausius and Mossotti's relation. A single permittivity is a mean over directions, and the single index and the reflectance follow from the mean electronic permittivity. The principal indices are listed lowest first, and the birefringence is their spread.", "Tensors have x along a and y in the plane of a and b, and a Born tensor is that of the atom at its site's listed position, with a row for each direction of the field. An element's sites are numbered in the structure's order.", "The listed frequencies are harmonic, at Γ and transverse, with each degenerate set given once. Stability away from Γ wasn't calculated.", "The remaining notes are on the crystal's structure and ground state.", "The gap in r²SCAN+rVV10 is typically 20 to 30% too narrow, by our tests.", "r²SCAN+rVV10 can choose the wrong magnetic order, or give one to a crystal that really has none."], "caution": "Some of these results are doubtful; see the notes after them.", "structure": {"cell": {"a": 4.159, "b": 15.771, "c": 10.997}, "sites": [["Cs", "4c", 0, 0.2592, 0.25], ["Gd", "4a", 0, 0, 0], ["Zn", "4c", 0, 0.5407, 0.25], ["Se", "4c", 0, 0.9459, 0.25], ["Se", "8f", 0, 0.38, 0.5608]], "relaxed_in": "r²SCAN+rVV10", "starting_structure": "a measured one from the Crystallography Open Database"}, "values": {"static_permittivity": 10.2, "electronic_permittivity": 4.94, "ionic_permittivity": 5.3, "refractive_index": 2.22, "principal_refractive_indices": [2.025, 2.313, 2.319], "birefringence": 0.294, "reflectance_below_the_gap": 0.144, "electronic_polarisability_Å3_per_formula_unit": 24.5, "static_permittivity_tensor": [[12.2, 0, 0], [0, 6.56, 0], [0, 0, 11.9]], "electronic_permittivity_tensor": [[5.35, 0, 0], [0, 4.1, 0], [0, 0, 5.38]], "born_charges_e": [{"site": "Cs", "mean": 1.41, "tensor": [[1.11, 0, 0], [0, 1.88, 0], [0, 0, 1.23]]}, {"site": "Gd", "mean": 3.53, "tensor": [[4.38, 0, 0], [0, 1.72, 0.41], [0, 0.54, 4.49]]}, {"site": "Zn", "mean": 1.56, "tensor": [[1.97, 0, 0], [0, 0.8, 0], [0, 0, 1.89]]}, {"site": "Se1", "mean": -2.24, "tensor": [[-2.3, 0, 0], [0, -1.16, 0], [0, 0, -3.27]]}, {"site": "Se2", "mean": -2.13, "tensor": [[-2.58, 0, 0], [0, -1.62, 0.07], [0, 0.2, -2.17]]}], "infrared_active_frequencies_cm-1": [35, 58, 62, 77, 81, 83, 97, 113, 130, 146, 149, 163, 172, 174, 216, 231], "permittivity_that_each_adds": [0.14, 0.05, 0.19, 0.19, 0.39, 0.04, 0.61, 0.0, 1.99, 0.22, 0.65, 0.01, 0.51, 0.13, 0.11, 0.09], "other_optical_frequencies_cm-1": [47, 50, 51, 52, 76, 80, 83, 126, 129, 130, 145, 145, 155, 164, 189, 195, 233], "highest_polar_longitudinal_frequency_cm-1": 244}, "ground_state": {"method": "r²SCAN+rVV10", "program": "dft", "energy_above_hull_meV_per_atom": 0, "magnetic_order": "antiferromagnetic"}, "notes_on_the_results": {"notes": ["Those differ slightly, which adds to the error of any difference between the runs, and can by itself fail a check.", "Perturbation theory here doesn't take r²SCAN with spin, so the electronic permittivity is HSE06's, on the same structure. The field's k-mesh was a little too coarse. So HSE06's response is corrected by half of the change that PBEsol shows from that mesh to a converged one, since HSE06's electronic permittivity changed by about that share in our tests. Uncorrected, the mean electronic permittivity is 4.84.", "Of the 5.30 that the ions add to the mean permittivity, 1.99 comes from the vibration at 130 cm⁻¹ (kinetic energy 58% Se and 35% Gd), 0.65 from that at 149 cm⁻¹ (50% Se and 40% Gd) and 0.61 from that at 97 cm⁻¹ (42% Gd, 41% Se and 16% Zn). The lowest vibration that adds 0.1 or more is at 35 cm⁻¹ (40% Cs, 32% Gd and 27% Se), and adds 0.14. The polar vibrations' mean frequency, weighted by what each adds and taken over inverse squares, is 101 cm⁻¹.", "The lowest optical vibration's kinetic energy is 40% Cs, 32% Gd and 27% Se, and the highest one's 62% Zn and 38% Se.", "The structure's symmetry forbids piezoelectricity.", "For comparison, the crystal was relaxed again and calculated wholly in PBEsol, without dispersion forces. Its volume there is 1.4% smaller. Its gap on the k-mesh is then 1.59 eV. That gives a mean electronic permittivity of 5.82 and a static one of 11.8, with the lowest vibration at 30 cm⁻¹. That relaxation, and any run in PBEsol with phonons or Berry phases, count in this record's times, but not in its values."]}, "run_times": {"this_property": ["r²SCAN+rVV10 finite-difference Γ-point phonons with their ground state (24 atoms, 24 k-points, spin-polarised): 9.5 min on 16 vCPUs (AMD EPYC).", "r²SCAN+rVV10 single point with Berry-phase polarisation, 22 runs (24 atoms, 48 k-points, spin-polarised): 29 s to 1.8 min each on 16 vCPUs, summing to 29 min.", "HSE06 single point (24 atoms, 8 k-points, spin-polarised): 54 s on 16 vCPUs (AMD EPYC).", "HSE06 DFPT permittivity and Born charges with their ground state (24 atoms, 8 k-points, spin-polarised): 60 min on 32 vCPUs (AMD EPYC).", "PBEsol single point (24 atoms, 16 k-points, spin-polarised): 26 s on 4 vCPUs (AMD EPYC).", "PBEsol single point, 2 runs (24 atoms, 60 k-points, spin-polarised): 24 to 26 s each on 16 vCPUs (AMD EPYC).", "PBEsol single point with band energies, 4 runs (24 atoms, 60 k-points, spin-polarised): from 44 s (bands at 21 k-points) to 62 s (bands at 51 k-points) on 16 vCPUs (AMD EPYC), summing to 3.5 min.", "PBEsol DFPT permittivity and Born charges with their ground state (24 atoms, 8 k-points, spin-polarised): 5.3 min on 16 vCPUs (AMD EPYC).", "PBEsol DFPT permittivity and Born charges with their ground state (24 atoms, 24 k-points, further k-points of its own for the field's response, spin-polarised): 4.6 min on 16 vCPUs (AMD EPYC).", "PBEsol relaxation (24 atoms, 16 k-points, spin-polarised, 5 steps): 20 s on 16 vCPUs (AMD EPYC).", "PBEsol DFPT Γ-point phonons, permittivity and Born charges with their ground state (24 atoms, 24 k-points, further k-points of its own for the field's response, spin-polarised): 7.0 min on 16 vCPUs (AMD EPYC).", "Together these used 48 vCPU-hours."]}}